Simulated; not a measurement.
{"formula": "Hf2Rh2SbAs", "space_group": "Pm", "property": "band gap", "method": {"name": "HSE06, without phonons or spin–orbit coupling, but for the values that name the coupling", "program": "dft", "known_error": "In our tests on 13 compounds of Ru, Rh or Os without moments, to which it gave under 2.3 eV, HSE06's gap was always wider than the measured one, by 0.35 eV on average."}, "notes": ["The change that spin–orbit coupling makes to the gap is from HSE06 made self-consistent with it.", "Coordinates of k are in the reciprocal axes of the conventional cell."], "structure": {"cell": {"a": 10.668, "b": 4.356, "c": 10.671, "beta": 109.49}, "sites": [["Hf", "1a", 0, 0, 0], ["Hf", "1a", 0.2431, 0, 0.7516], ["Hf", "1a", 0.4938, 0, 0.4886], ["Hf", "1a", 0.7483, 0, 0.247], ["Hf", "1b", 0.1208, 0.5, 0.3655], ["Hf", "1b", 0.3688, 0.5, 0.1232], ["Hf", "1b", 0.6267, 0.5, 0.8769], ["Hf", "1b", 0.869, 0.5, 0.6212], ["Rh", "1a", 0.2441, 0, 0.9992], ["Rh", "1a", 0.4968, 0, 0.7473], ["Rh", "1a", 0.7417, 0, 0.4922], ["Rh", "1a", 0.9974, 0, 0.2436], ["Rh", "1b", 0.1198, 0.5, 0.6255], ["Rh", "1b", 0.3693, 0.5, 0.3664], ["Rh", "1b", 0.6256, 0.5, 0.1268], ["Rh", "1b", 0.877, 0.5, 0.8765], ["Sb", "1a", 0.4968, 0, 0.9988], ["Sb", "1a", 0.7471, 0, 0.747], ["Sb", "1a", 0.9963, 0, 0.4962], ["Sb", "1b", 0.3708, 0.5, 0.6214], ["As", "1a", 0.2454, 0, 0.2452], ["As", "1b", 0.1211, 0.5, 0.8738], ["As", "1b", 0.6204, 0.5, 0.3701], ["As", "1b", 0.8731, 0.5, 0.1223]], "relaxed_in": "r²SCAN", "starting_structure": "a calculated one from the Open Quantum Materials Database"}, "values": {"band_gap_eV": 1.34, "gap_type": "direct", "valence_top_at": "Γ", "conduction_bottom_at": "Γ", "least_direct_gap_eV": 1.34, "band_gap_with_spin_orbit_eV": 1.33, "least_direct_gap_with_spin_orbit_eV": 1.33}, "ground_state": {"method": "r²SCAN", "program": "dft", "energy_above_hull_meV_per_atom": 17, "band_gap_eV": 1.08, "band_gap_with_spin_orbit_eV": 1.07, "magnetic_order": "none"}, "notes_on_the_results": {"notes": ["The conduction bands are as low at the zone-boundary point k = (0.5, 0, −0.5), to within 0.01 eV."]}, "run_times": {"this_property": ["HSE06 single point with band energies (24 atoms, 48 k-points, bands at 5 k-points): 2.7 min on 32 vCPUs (Intel Xeon).", "HSE06 single point with band energies (24 atoms, 12 k-points, bands at 1 k-point): 36 s on 16 vCPUs (AMD EPYC).", "HSE06+SOC single point with band energies (24 atoms, 12 k-points, bands at 1 k-point): 3.0 min on 32 vCPUs (AMD EPYC).", "Together these used 3.2 vCPU-hours."]}}